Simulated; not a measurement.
{"formula": "K2Ga2Sn", "space_group": "I4/mmm", "property": "band gap", "method": {"name": "HSE06, without phonons or spin–orbit coupling, but for the values that name the coupling", "program": "dft", "known_error": "In our tests HSE06 closed several narrow gaps, of up to 0.3 eV, and an optical one of 0.75 eV. A zero can also be false where the real crystal has a lower symmetry."}, "structure": {"cell": {"a": 6.059, "c": 17.219}, "sites": [["K", "4d", 0, 0.5, 0.25], ["K", "4e", 0, 0, 0.4008], ["Ga", "8i", 0.2965, 0, 0], ["Sn", "4e", 0, 0, 0.1339]], "relaxed_in": "r²SCAN", "starting_structure": "a calculated one, made by putting other elements into a structure from the Materials Project or the Crystallography Open Database and relaxing it with the learned potential PET-OMat"}, "values": {"band_gap_eV": 0.0, "band_gap_with_spin_orbit_eV": 0.0}, "ground_state": {"method": "r²SCAN", "program": "dft", "energy_above_hull_meV_per_atom": 90, "band_gap_eV": 0.0, "band_gap_with_spin_orbit_eV": 0.0, "magnetic_order": "none"}, "notes_on_the_results": {"notes": ["The valence and conduction bands overlap, by at least 0.47 eV.", "When HSE06 is made self-consistent with spin–orbit coupling, any gap is still under 0.05 eV."]}, "run_times": {"this_property": ["HSE06 single point with band energies (10 atoms, 75 k-points, bands at 9 k-points): 15 s on 16 vCPUs (AMD EPYC).", "HSE06+SOC single point with band energies (10 atoms, 75 k-points, bands at 3 k-points): 2.5 min on 32 vCPUs (Intel Xeon).", "Together these used 85 vCPU-minutes."]}}